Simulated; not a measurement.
{"material": "amorphous Ta₉₁Ti₉ oxide", "family": "optical oxide films and glasses", "design": {"base": "Ta", "second": "Ti", "second_percent": 9, "third": null, "third_percent": 0, "fourth": null, "fourth_percent": 0}, "nominal_atomic_percent": {"O": 71.06, "Ta": 26.34, "Ti": 2.6}, "method": "The learned potential PET-MAD-S 1.6 cooled 6 melts of about 99 atoms (starting temperature 3700 to 4500 K) at 81 to 99 K/ps, with its pressure corrected to DFT's, to 45% of their starting temperature, and then to 300 K in a few ps. r²SCAN+rVV10 then relaxed each glass's atoms and volume at 0 K. Springs kept the hot anions from pairing. So fast a quench leaves more disorder than a real glass has, and the composition may really crystallise or unmix. VASP then calculated the cells in r²SCAN+rVV10 at one k-point, without spin. A cell counts as relaxed if no force is over 0.15 eV/Å. A learned potential proposes how the ions follow a strain or a field, and directions in which it slides are pinned. That can leave one cell's modulus a fifth too high. The moduli are Voigt's averages, an upper bound. Neighbours are counted within 1.32 times the cation's usual distance to its three nearest anions, and their means are over the cations. The mean bond length averages each kind of bond's median. The formation energy is from the elements' crystals and molecules, whose runs had their own cutoff and k-meshes, with no correction. The electrons' responses are plain r²SCAN's. The spectrum is of independent electrons on a finer mesh, with the empty bands raised by HSE06's shift. Tauc's line is fitted where α is 30,000 to 200,000 per cm, and no gap is given where it ends well below the cells' lowest transitions. The index is at 633 nm, from ε∞ in a finite field, with that spectrum's dispersion.", "check_against_measurements": {"summary": "Against measurements on dense films and bulk glasses of oxides and oxynitrides, this method's mean error, and its root-mean-square error in a change, were: density 1% low and 5% (45 cases); Young's modulus 18% low and 21% (29 cases); index 1% high and 3% (34 cases); dielectric constant κ 3% low and 37% (76 cases); Tauc gap 13% low and 23% (31 cases, and 1 with no value). Over amorphous materials of all sorts, they were 1% high and 2% for 50 bond lengths, and 1% high and 13% for 53 coordination numbers. No formation energy or thermal conductivity was compared.", "properties": {"density": {"bar": "met", "least_change_taken_as_resolved": "12%"}, "Young's modulus": {"bar": "missed, with an error in a change of 21% (23% among films), against a bar of 11% and 64% for predicting no change", "least_change_taken_as_resolved": "26%"}, "refractive index": {"bar": "missed, with an error in a change of 4.1% among films, against a bar of 3.5% and 19% for predicting no change", "least_change_taken_as_resolved": "7%"}, "dielectric constant κ": {"bar": "missed, with an error in a change of 37% (45% among films), against a bar of 15% and 90% for predicting no change", "least_change_taken_as_resolved": "57%"}, "Tauc gap": {"bar": "missed, with an error in a change of 23%, against a bar of 9% and 39% for predicting no change", "least_change_taken_as_resolved": "26%"}, "mean bond length": {"bar": "missed, with an error in a change of 2.7% among films, against a bar of 2% and 22% for predicting no change", "least_change_taken_as_resolved": "4%"}, "mean coordination number": {"bar": "missed, with an error in a change of 13% (15% among films), against a bar of 10% and 69% for predicting no change", "least_change_taken_as_resolved": "17%"}}}, "density_g_per_cm3": {"mean": 7.265, "standard_error": 0.087, "cells": 6}, "youngs_modulus_gpa": {"mean": 94.057, "standard_error": 3.426, "cells": 6}, "refractive_index": {"mean": 2.144, "standard_error": 0.009, "cells": 4}, "static_dielectric_constant": {"mean": 20.394, "standard_error": 0.432, "cells": 4}, "tauc_gap_ev": {"mean": 4.506, "standard_error": 0.058, "cells": 4}, "mean_coordination": {"mean": 5.622, "standard_error": 0.042, "cells": 6}, "mean_bond_length_angstrom": {"mean": 1.954, "standard_error": 0.002, "cells": 6}, "formation_energy_ev_per_atom": {"mean": -3.047, "standard_error": 0.004, "cells": 6}, "reuss_lower_bound_on_youngs_modulus_gpa": 85.272, "neighbours": {"O": {"Ta": {"number": 2.095, "median_distance_angstrom": 1.959}, "Ti": {"number": 0.197, "median_distance_angstrom": 1.899}}, "Ta": {"O": {"number": 5.667, "median_distance_angstrom": 1.959}}, "Ti": {"O": {"number": 5.188, "median_distance_angstrom": 1.899}}}, "spectrum": {"note": "Near and below the gap it includes the defect states that so fast a quench leaves.", "photon_energy_ev": [3.5, 4.0, 4.5, 5.0, 5.5, 6.0, 6.5, 7.0, 7.5], "epsilon_2": [0.0, 0.0, 0.018, 0.695, 2.475, 4.546, 5.661, 5.713, 5.453]}, "notes_on_the_results": {"remarks": ["HSE06's highest filled and lowest empty levels at Γ, which may be a defect's, lie 4.64, 4.37, 4.78, 4.40 eV apart in the cells. It puts the six levels on each side of the gap 1.12 eV further apart, on average, than r²SCAN does.", "Tauc's line is fitted to the cells' mean r²SCAN spectrum of independent electrons, raised by that much, where α is 30,000 to 200,000 cm⁻¹. α first reaches 10,000 cm⁻¹ at 4.70 eV and 100,000 cm⁻¹ at 5.15 eV.", "The cells' own indices are 2.147, 2.166, 2.121, 2.141, and those cells' mean density is 7.374 g/cm³."]}, "run_times": ["melt and quench on the learned potential PET-MAD-S 1.6 (with VASP's single points, to correct its pressure), 6 runs (97 to 100 atoms): 5,176 to 9,550 s each on 4 vCPUs (AMD EPYC).", "r²SCAN+rVV10 relaxation in VASP, 6 runs (97 to 100 atoms): 669 to 3,731 s each on 16 vCPUs (AMD EPYC, Intel Xeon).", "r²SCAN response to a field in VASP, 4 runs (97 to 100 atoms): 1,489 to 2,636 s each on 16 vCPUs (AMD EPYC, Intel Xeon).", "r²SCAN+rVV10 force constants in VASP, 4 runs (97 to 100 atoms): 532 to 1,036 s each on 16 vCPUs (AMD EPYC).", "r²SCAN+rVV10 elastic constants in VASP, 6 runs (97 to 100 atoms): 1,019 to 2,087 s each on 16 vCPUs (AMD EPYC).", "HSE06 levels in VASP, 4 runs (97 to 100 atoms): 225 to 283 s each on 16 vCPUs (AMD EPYC, Intel Xeon).", "r²SCAN optical spectrum in VASP, 4 runs (97 to 100 atoms): 375 to 964 s each on 16 vCPUs (AMD EPYC, Intel Xeon)."]}